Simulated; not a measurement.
{"formula": "Tl3PaU2Te6", "space_group": "C2/m", "property": "orbital make-up of the electronic states", "method": {"name": "r²SCAN+rVV10, with Löwdin's projections of the states", "program": "our DFT code", "known_error": "In our tests on 61 crystals, our DFT code and VASP agreed within 0.05 eV on a centre and 1 point on a share nine times in ten, but another choice of orbitals often changes a share by 10 to 60% of itself, and typically moves a centre by 0.1 eV, or by 0.3 for an early metal's d and 0.7 for a metal's p."}, "notes": ["Our DFT code projects the states on free atoms' orbitals, made orthogonal by Löwdin's method, and our own script averages over energy, so counts and shares are approximate.", "A shell's centre is the mean energy of the middle 80% of its filled states, over all its element's atoms, and its marks are the means around their 10% and 90% points. Its count includes its share of the bonds, so a formally empty shell has one too.", "In reality the 5f states of Pa and U are much changed by spin–orbit coupling and by correlation, which are left out, so their figures are only a rough guide.", "Densities of states are of both spins, and are converged to about 5%, except beside narrow peaks and in dips. Those at the Fermi level are averaged over about 0.1 eV, so beside a steep edge they take in its tail.", "The rest of the states lies in shells that aren't named, such as most elements' outer s, or in no orbital, as between the atoms. Most metals' empty p shells aren't projected on, so their neighbours' counts and shares take in part of that weight.", "The d shells of Pa and U are wide enough to take in part of the neighbours' states, so their weight in the filled states and at the Fermi level can be too high.", "These states are calculated without spin–orbit coupling, which would split Te 5p and Tl 6p.", "The remaining notes are on the crystal's structure and ground state.", "Few compounds of Pa have been made, so a missing competing phase is likelier than usual.", "A partly filled 5f shell has several states in r²SCAN, and a calculation can end in one that is up to 0.1 eV per atom above the lowest, with another gap and another ranking of the magnetic orders. In our tests, r²SCAN's volumes for metals with moments on uranium, plutonium or americium ran from 6% too small to 15% too large.", "The ground state's moments on protactinium and uranium are the spins alone, without the orbital moments that spin–orbit coupling brings. The real moments on protactinium and uranium, and their order, may be quite different, and in many such metals they vanish.", "DFT can miss strong correlation in the 5f bands of protactinium and uranium, so the real states at the Fermi level may be quite different.", "r²SCAN+rVV10 can give a metal moments that are too large, or that the real one lacks, and can choose the wrong order."], "caution": "The crystal's structure or ground state is in some doubt; see the notes after the results.", "structure": {"cell": {"a": 7.581, "b": 13.248, "c": 8.69, "beta": 107.21}, "sites": [["Tl", "2a", 0, 0, 0], ["Tl", "4g", 0, 0.3318, 0], ["Pa", "2d", 0, 0.5, 0.5], ["U", "4h", 0, 0.1655, 0.5], ["Te", "4i", 0.2452, 0, 0.7249], ["Te", "8j", 0.2389, 0.3347, 0.7228]], "relaxed_in": "r²SCAN+rVV10", "starting_structure": "a calculated one from the Alexandria database"}, "values": {"filled_shells": {"Tl 6s": {"electrons_per_atom": 1.9, "centre_eV": -5.94, "lower_mark_eV": -7.1, "upper_mark_eV": -2.4}, "Tl 6p": {"electrons_per_atom": 1.0, "centre_eV": null, "lower_mark_eV": null, "upper_mark_eV": -2.5}, "Pa 6d": {"electrons_per_atom": 2.5, "centre_eV": null, "lower_mark_eV": null, "upper_mark_eV": -1.3}, "Pa 5f": {"electrons_per_atom": 1.9, "centre_eV": -0.83, "lower_mark_eV": -3.0, "upper_mark_eV": -0.1}, "U 6d": {"electrons_per_atom": 2.3, "centre_eV": null, "lower_mark_eV": null, "upper_mark_eV": -0.8}, "U 5f": {"electrons_per_atom": 3.1, "centre_eV": -0.96, "lower_mark_eV": -2.3, "upper_mark_eV": -0.7}, "Te 5s": {"electrons_per_atom": 1.6, "centre_eV": -11.73, "lower_mark_eV": -12.5, "upper_mark_eV": -10.2}, "Te 5p": {"electrons_per_atom": 4.3, "centre_eV": -3.28, "lower_mark_eV": -5.1, "upper_mark_eV": -2.2}}, "states_at_the_fermi_level_per_eV_per_atom": 0.26, "mean_states_per_eV_per_atom_in_ranges_from_the_fermi_level": {"−1.5 to 0 eV": 0.45, "−0.3 to 0 eV": 0.48, "0 to 0.3 eV": 0.35, "0 to 1.5 eV": 1.44}, "shares_at_the_fermi_level_percent": {"Pa 5f": 46, "U 6d": 22, "U 5f": 14, "Te 5p": 8, "Pa 6d": 7, "Tl 6p": 2, "the rest": 2}, "states_at_the_fermi_level_per_eV_per_atom_of_its_element": {"Tl 6s": 0.002, "Tl 6p": 0.021, "Pa 6d": 0.21, "Pa 5f": 1.44, "U 6d": 0.34, "U 5f": 0.21, "Te 5s": 0.002, "Te 5p": 0.04}}, "ground_state": {"method": "r²SCAN+rVV10", "program": "our DFT code", "energy_above_hull_meV_per_atom": 18, "magnetic_order": "antiferromagnetic", "kind_of_order_is_decided_in_this_method": false}, "notes_on_the_results": {"notes": ["Part of Tl 6p lies far down, among the s bands, which pull its lower mark down to −11.8 eV, and can pull its centre too, which comes out at −5.07 eV, so neither is given as a value.", "Part of Pa 6d lies far down, among the s bands, which pull its lower mark down to −10.8 eV, and can pull its centre too, which comes out at −3.96 eV, so neither is given as a value.", "Part of U 6d lies far down, among the s bands, which pull its lower mark down to −10.6 eV, and can pull its centre too, which comes out at −3.76 eV, so neither is given as a value.", "Energies are from the Fermi level, and states are counted down to −12 eV, or −17 for Tl 6s, Tl 6p, Pa 6d, U 6d, Te 5s and Te 5p. A shell may have gaps between its marks, so its centre is a mean and needn't be a level. Weight in a distant band can pull a mark far out, and the centre too.", "Within 1.5 eV of the Fermi level the density of states, per eV and atom and averaged over about 0.1 eV, is highest (2.35) at +1.35 eV. Within 1.5 eV of the Fermi level it is lowest (0.018) at −1.25 eV.", "The remaining notes are on the crystal's structure and ground state.", "The magnetic order is undecided, since the lowest states are too close to rank with confidence.", "Spin–orbit coupling takes the ground state's density of states at the Fermi level from 0.26 to 0.36 per eV per atom."]}, "run_times": {"this_property": ["Our DFT code, r²SCAN+rVV10 single point with density of states (24 atoms, 108 k-points, 400-point k-mesh for the density of states, spin-polarised): 9.2 min on 16 vCPUs (Intel Xeon)."]}}